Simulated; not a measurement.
{"property": "energy of a planar fault", "host": "SiC", "host_structure": "6H", "fault": "single Shockley stacking fault (4,2) on (0 0 0 1)", "condition": "10×10²⁰ free holes per cm³", "series": ["The single Shockley stacking fault (4,2) on (0 0 0 1) in 6H-SiC, by free carriers"], "definition": "The energy is the excess over the perfect crystal, for each unit of the fault's area. The fault's numbers are Zhdanov's, counted towards the Si face. The carriers have a uniform background of opposite charge in place of dopants, in the neutral crystal's lattice. The smearing weakens their binding, and a deep level can draw only on the carriers of this short cell.", "method": "r²SCAN, with plane waves and PAW, in a periodic cell of 36 atoms with no vacuum, and one fault in its 45 Å. The stacking defines the structure, so none was searched for. The atoms and the cell relaxed along the normal, keeping the threefold symmetry. The plane waves faded out smoothly about a cutoff of 390 eV, with Gaussian smearing of 0.1 eV, and energies are taken to zero width. It was relaxed on 17×17×1 (generalised) k-points, and its energy is on 33×33×3 (generalised). The DFT code's search for lower electronic states ran on each final structure, and included magnetic ones. HSE06, PBEsol and LDA repeated it as single points on r²SCAN's structures, at 390, 390 and 390 eV. The structures were scaled by 1.000 for PBEsol and 0.994 for LDA, which brings the pure host to that functional's own volume. HSE06 took the coarser mesh, and its energies add r²SCAN's change from that to the finer one. There is no spin–orbit coupling, and no vibration or temperature. Neighbours are listed out to 2.30 Å, or to 1.22 times the nearest one's distance if that is more.", "known_errors": "Against measured intrinsic, I2 and single Shockley faults in 20 semiconductors, the median error was 10% (6 mJ/m²) in r²SCAN, 11% in HSE06, 18% in PBEsol and 29% in LDA. r²SCAN missed by a factor of 1.7 to 4.6 in ZnO, where it was low, and in GaN, InN, BeO, ZnS and ZnSe, where it was high. Other stackings' energies weren't checked. Cells half as long again moved 14 faults' energies by 1.2 mJ/m² (0.5%) on average, and at most by 9 (2.5%). The effect of strain or of carriers hasn't been checked against measurements.", "fault_energy_mJ_per_m2": {"r2SCAN": 1.8, "HSE06": 1.8, "PBEsol": 2.5, "LDA": 2.5}, "agreement": "A method is within 2 of zero, so the sign is unsure. They span 0.7, or 33% of their mean size.", "at_the_fault_r2SCAN": {"energy_for_each_cell_of_the_plane_meV": 0.9, "area_of_that_cell_ang2": 8.21, "on_the_coarser_mesh_mJ_per_m2": 0.8, "expansion_along_the_normal_ang": 0.0, "layers_by_cubic_or_hexagonal_stacking": "hcchcchccchchcchcc", "nearest_inequivalent_atoms": [{"element": "C", "height_ang": -4.09, "stacking": "cubic", "neighbours_ang": "4 Si at 1.885", "bader_charge_e": -2.87}, {"element": "Si", "height_ang": -3.46, "stacking": "cubic", "neighbours_ang": "4 C at 1.885", "bader_charge_e": 2.89}, {"element": "C", "height_ang": -1.58, "stacking": "cubic", "neighbours_ang": "4 Si at 1.885", "bader_charge_e": -2.87}, {"element": "Si", "height_ang": -0.95, "stacking": "cubic", "neighbours_ang": "4 C at 1.885", "bader_charge_e": 2.89}, {"element": "C", "height_ang": 0.94, "stacking": "cubic", "neighbours_ang": "4 Si at 1.886", "bader_charge_e": -2.87}, {"element": "Si", "height_ang": 1.57, "stacking": "hexagonal", "neighbours_ang": "3 C at 1.886, 1 C at 1.893", "bader_charge_e": 2.89}, {"element": "C", "height_ang": 3.46, "stacking": "hexagonal", "neighbours_ang": "3 Si at 1.884, 1 Si at 1.893", "bader_charge_e": -2.87}, {"element": "Si", "height_ang": 4.09, "stacking": "cubic", "neighbours_ang": "4 C at 1.885", "bader_charge_e": 2.9}]}, "perfect_crystal_r2SCAN": {"space_group": "P6_3mc (186)", "unstrained_cell_to_which_the_indices_refer": {"a_ang": 3.079, "b_ang": 3.079, "c_ang": 15.107, "alpha": 90.0, "beta": 90.0, "gamma": 120.0}, "bulk_modulus_at_fixed_shape_and_sites_GPa": 227, "unstrained_gap_eV": 2.4, "atoms": [{"element": "C", "neighbours_ang": "3 Si at 1.885, 1 Si at 1.892", "bader_charge_e": -2.87}, {"element": "Si", "neighbours_ang": "4 C at 1.885", "bader_charge_e": 2.9}, {"element": "C", "neighbours_ang": "4 Si at 1.885", "bader_charge_e": -2.87}, {"element": "Si", "neighbours_ang": "3 C at 1.887, 1 C at 1.892", "bader_charge_e": 2.89}]}, "structure_r2SCAN": {"space_group": "R3m (160)", "cell_ang": [[3.079, 0.0, 0.0], [1.539, 2.666, 0.0], [-1.539, -0.889, 45.321]], "atoms_ang": ["Si 0.000 0.000 0.001", "C 0.000 0.000 1.893", "Si 1.539 0.889 2.520", "C 1.539 0.889 4.407", "Si 3.079 1.777 5.035", "C 3.079 1.777 6.922", "Si 0.000 0.000 7.554", "C 0.000 0.000 9.447", "Si 3.079 1.777 10.073", "C 3.079 1.777 11.960", "Si 1.539 0.889 12.588", "C 1.539 0.889 14.475", "Si 0.000 0.000 15.108", "C 0.000 0.000 17.000", "Si 1.539 0.889 17.627", "C 1.539 0.889 19.513", "Si 3.079 1.777 20.142", "C 3.079 1.777 22.029", "Si 0.000 0.000 22.657", "C 0.000 0.000 24.544", "Si 1.539 0.889 25.176", "C 1.539 0.889 27.069", "Si 0.000 0.000 27.694", "C 0.000 0.000 29.582", "Si 3.079 1.777 30.214", "C 3.079 1.777 32.107", "Si 0.000 0.000 32.733", "C 0.000 0.000 34.620", "Si 1.539 0.889 35.248", "C 1.539 0.889 37.135", "Si 3.079 1.777 37.768", "C 3.079 1.777 39.660", "Si 1.539 0.889 40.287", "C 1.539 0.889 42.174", "Si 0.000 0.000 42.802", "C 0.000 0.000 44.689"]}, "notes_on_the_results": {"doubts": ["In HSE06 the DFT code warned of excitonic_instability. That is a numerical caution on a cell with little or no gap, and not a finding."]}, "run_times": ["r²SCAN relaxation of the perfect crystal, in the DFT code (12 atoms): 18 s on 8 vCPUs (AMD EPYC).", "r²SCAN relaxation of a fault, with single points of it and of the perfect crystal, in the DFT code (36 atoms): 355 s on 16 vCPUs (Intel Xeon 6975P-C).", "HSE06 single points on r²SCAN's structures, in the DFT code (36 atoms): 406 s on 16 vCPUs (AMD EPYC).", "PBEsol search for the perfect crystal's volume, in the DFT code (12 atoms): 4 s on 8 vCPUs (AMD EPYC).", "PBEsol single points on r²SCAN's structures, in the DFT code (36 atoms): 131 s on 16 vCPUs (AMD EPYC).", "LDA search for the perfect crystal's volume, in the DFT code (12 atoms): 7 s on 8 vCPUs (AMD EPYC).", "LDA single points on r²SCAN's structures, in the DFT code (36 atoms): 128 s on 16 vCPUs (AMD EPYC)."]}